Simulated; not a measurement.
{"formula": "V4CoIr4", "space_group": "I4/mmm", "property": "Bader charges", "method": {"name": "r²SCAN, with Bader's analysis of the density", "program": "our DFT code", "known_error": "In our tests on over 100 crystals, our DFT code's and VASP's mean charges of an element differed by 0.01 e in the median, and by about 0.3 e at most, in perchlorates, where our DFT code's match a calculation with all the electrons."}, "notes": ["A Bader charge is not an oxidation state: in a salt it's usually smaller, and in an alloy it also counts how the atoms share the space.", "Our own script averages the atoms' charges, and gives any maximum of the density on a bond between two like atoms of a non-metal or metalloid to those atoms.", "Electrons between the atoms, as in an electride, count as an atom's unless the density has a maximum there.", "The values leave out spin–orbit coupling.", "The remaining notes are on the crystal's structure and ground state.", "r²SCAN puts the magnetic metals Cr, Fe and Co too low in energy beside many of their compounds, so one that has been made can seem unstable, most of all where that element is among its competing phases."], "values": {"mean_charges_e": {"V": 0.98, "Co": 0.02, "Ir": -0.98}, "mean_basin_volumes_Å3": {"V": 10.2, "Co": 10.3, "Ir": 17.2}}, "structure": {"cell": {"a": 8.1, "c": 3.663}, "sites": [["V", "8i", 0.3196, 0, 0], ["Co", "2a", 0, 0, 0], ["Ir", "8h", 0.3363, 0.3363, 0]], "relaxed_in": "r²SCAN", "starting_structure": "a calculated one from the Alexandria database"}, "ground_state": {"method": "r²SCAN", "program": "our DFT code", "energy_above_hull_meV_per_atom": 122, "magnetic_order": "none"}, "run_times": {"this_property": ["Our DFT code, r²SCAN single point with Bader charges (9 atoms, 1,029 k-points): 77 s on 4 vCPUs (Intel Xeon)."]}}